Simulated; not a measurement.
{"formula": "CuCdAlTe3", "space_group": "Cm", "property": "point defect", "of": {"defect": "Cu vacancy"}, "method": {"name": "HSE06 supercell at one k-point, with the atoms held where r²SCAN+rVV10 left them after a search in PBEsol, and corrected for its size", "program": "VASP 6.6.1, with our DFT code for the band gap and the permittivities, and pydefect 0.10.1 for the correction", "known_error": "This sort of defect wasn't checked systematically, but donors' levels deeper than 0.1 eV were 0.3 eV from measured ones on average, and anion vacancies' 0.5 eV."}, "notes": ["Charges from +1 to −1 were calculated, in a supercell of 48 atoms whose images lie 10.7 Å apart. There, at one mean-value k-point, away from Γ, VASP relaxed six defect structures with PBEsol, and then, with r²SCAN+rVV10, the best at each charge that the defect held. A relaxation stops, often at its first step in the second functional, once it is predicted to gain under 4 meV more in the first or 8 meV in the second, and that gain is counted. One that runs out of steps may have up to 50 meV left. The size correction (after Kumagai and Oba) uses a static permittivity of 10.5 to 10.7 by axis.", "A shallow level's depth isn't the hybrid's own, since the model takes its mass and permittivity from the study in r²SCAN.", "The remaining notes are on the crystal's structure and ground state.", "r²SCAN+rVV10 puts Cu's and Ag's filled d levels too high, so such a compound's gap is typically 0.6 to 1.1 eV too narrow, and can close."], "values": {"host_band_gap_eV": 1.51, "stable_charges": [0, -1], "transition_levels": [{"charges": "0/-1", "above_valence_band_eV": 0.04, "below_conduction_band_eV": 1.47, "kind": "shallow acceptor"}]}, "structure": {"cell": {"a": 14.451, "b": 4.342, "c": 6.21, "beta": 115.33}, "sites": [["Cu", "2a", 0, 0, 0], ["Cd", "2a", 0.3326, 0, 0.3168], ["Al", "2a", 0.6598, 0, 0.6341], ["Te", "2a", 0.1513, 0, 0.8802], ["Te", "2a", 0.5046, 0, 0.2199], ["Te", "2a", 0.8347, 0, 0.606]], "relaxed_in": "r²SCAN+rVV10", "starting_structure": "a calculated one, made by putting other elements into a structure from the Materials Project or the Crystallography Open Database and relaxing it with the learned potential PET-OMat"}, "ground_state": {"method": "r²SCAN+rVV10", "program": "our DFT code", "energy_above_hull_meV_per_atom": 16, "magnetic_order": "none"}, "repeats": [{"of": "the study of a defect in HSE06", "report": ["Our DFT code repeated one HSE06 run for each charge that counts, on the structure that was picked from VASP's runs, with its own PAW files. Counting from the valence-band top, it has (0/−1) shallow, about 0.043 eV from the valence-band top by a hydrogen-like model (shallow, about 0.043 eV from the valence-band top by a hydrogen-like model). VASP's values are in brackets. Any hydrogen-like estimate comes from our DFT code's own mass. The gap, the step from the supercell's k-point to the true valence-band top and the permittivity weren't repeated. Our DFT code's orbitals weren't examined, so VASP's runs decide which states count. A shallow level is a hydrogen-like estimate, and the search for a deeper state wasn't repeated.", "VASP finds no donor level, and the states that our DFT code repeated give none."], "run_times": {"this_calculation": ["Our DFT code, HSE06 single point, 3 runs (1 k-point): from 66 s (47 atoms, charged cell) to 2.8 min (47 atoms, spin-polarised) on 16 vCPUs (AMD EPYC), summing to 5.2 min.", "pydefect, finite-size charge corrections: 2 s on 4 vCPUs (Intel Xeon).", "Our DFT code, r²SCAN+rVV10 single point with band energies (6 atoms, 135 k-points, bands at 26 k-points): 19 s on 4 vCPUs (AMD EPYC).", "Together these used 85 vCPU-minutes."]}}], "notes_on_the_results": {"notes": ["VASP then ran HSE06 on two of the defect's structures and on the perfect cell, with the atoms held. Those are the states that were stable in r²SCAN or might become so, and the hybrid hasn't tested any other charge. The valence-band top is the perfect cell's highest level, moved by r²SCAN's step from its k-point to the true top, and the gap of 1.5 eV is HSE06's by our DFT code. These values leave out spin–orbit coupling, which narrows the ground state's gap by 0.10 eV.", "As the Fermi level rises through the gap, the defect's charge goes from 0 to −1. (0/−1) is shallow: no deeper state of its hole was found, and a hydrogen-like model with a calculated band mass of 0.36 free-electron masses binds it by roughly 0.043 eV. No positive state was found to be stable in the gap.", "Counting from the valence-band top, the study from r²SCAN+rVV10's energies, in the same gap, has (0/−1) shallow, about 0.043 eV from the valence-band top by a hydrogen-like model.", "At a charge of −1, its 4 nearest Te (at first 2.55 to 2.59 Å away) move about 0.1 Å inwards."]}, "run_times": {"this_property": ["Our DFT code, r²SCAN single point, 2 runs (6 atoms): 11 s (48 k-points) and 22 s (243 k-points) on 4 vCPUs (AMD EPYC).", "Our DFT code, r²SCAN single point with band energies, 3 runs (6 atoms): from 10 s (48 k-points, bands at 5 k-points) to 23 s (48 k-points, bands at 110 k-points) on 4 vCPUs (AMD EPYC), summing to 46 s.", "Our DFT code, HSE06 single point with band energies (6 atoms, 72 k-points, bands at 1 k-point): 59 s on 16 vCPUs (AMD EPYC).", "Our DFT code, r²SCAN DFPT Γ-point phonons, permittivity and Born charges with their ground state (6 atoms, 135 k-points, further k-points of its own for the field's response): 52 s on 16 vCPUs (AMD EPYC).", "pydefect, finite-size charge corrections, 13 runs: 2 to 3 s each on 4 vCPUs, summing to 29 s.", "Its runs, timed or not, include those on the perfect crystal, and the semilocal search for the defect's structures."]}}